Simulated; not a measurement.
{"formula": "Sr3InO", "space_group": "Pm-3m", "property": "surface energy and work function", "of": {"face": "(1 0 0)", "terminations": ["SrIn, with Sr2O at 2.54 Å beneath it as cut", "Sr2O, with SrIn at 2.56 Å beneath it as cut"]}, "method": {"name": "r²SCAN+rVV10 on a slab", "program": "dft", "known_error": "In our r²SCAN tests on four faces of Fe and Ni, work functions were 0.25 to 1.0 eV too low, and Fe's mean surface energy matched measurement; other magnets' are untested."}, "notes": ["The slab was started in the crystal's magnetic order, and no other was tried at the face.", "The surface stress is rough: in our test on one face of a metal, it went from 0.8 to 1.9 N/m with the mesh and the thickness.", "The cut breaks 14.7 Sr–In (3.65 Å) and 3.7 Sr–O (2.55 Å) bonds per nm², for the two new faces together.", "The slab's two sides differ, so its energy and stress are their means, and any pair of numbers is in the order of the terminations.", "The slab is bare and stoichiometric. A learned potential (PET-OMat) chose its cut and starting positions, from which r²SCAN+rVV10 relaxed it, with its middle held. A reconstruction may have been missed, and no other thickness was tried.", "The remaining notes are on the crystal's structure and ground state.", "r²SCAN+rVV10 can give a metal moments that are too large, or that the real one lacks, and can choose the wrong order."], "caution": "The crystal's structure or ground state is in some doubt; see the notes after the results.", "structure": {"cell": {"a": 5.178}, "sites": [["Sr", "3c", 0, 0.5, 0.5], ["In", "1a", 0, 0, 0], ["O", "1b", 0.5, 0.5, 0.5]], "relaxed_in": "r²SCAN+rVV10", "starting_structure": "a calculated one, made by putting other elements into a structure from the Materials Project or the Crystallography Open Database and relaxing it with the learned potential PET-OMat", "slab": {"atoms": 20, "thickness_A": 20.4, "surface_cell": {"a": 5.22, "b": 5.22, "gamma": 90.0}}}, "values": {"mean_surface_energy_J_per_m2": 0.73, "work_function_eV": [2.9, 2.6], "mean_tensile_surface_stress_averaged_over_directions_N_per_m": 0.9, "outer_atoms_move_out_from_slab_middle_A": [{"Sr": 0.06, "In": -0.3}, {"Sr": 0.03, "O": -0.09}]}, "ground_state": {"method": "r²SCAN+rVV10", "program": "dft", "energy_above_hull_meV_per_atom": 0, "magnetic_order": "antiferromagnetic"}, "notes_on_the_results": {"notes": ["Another cut of this face gives 0.73 J/m², as the mean of its two sides.", "The remaining notes are on the crystal's structure and ground state.", "In its magnetic order, a distortion strains the crystal by up to 1.6% and shifts atoms by up to 0.01 Å, which is averaged out in the structure that is given."]}, "run_times": {"this_property": ["The learned potential PET-OMat, first guess at the structure, which DFT may not use (20 atoms): 6 s on 4 vCPUs (Intel Xeon).", "The learned potential PET-OMat, screening and relaxations of candidate slabs, 4 runs: from 48 s (at most 96 atoms, 1 face) to 3.7 min (at most 142 atoms, 2 faces) on 16 vCPUs (AMD EPYC), summing to 7.1 min.", "r²SCAN+rVV10 relaxation in a fixed cell, 5 runs (spin-polarised, cell with vacuum): from 55 s (20 atoms, 49 k-points, 5 steps) to 12 min (80 atoms, 10 k-points, 7 steps) on 16 vCPUs (AMD EPYC), summing to 20 min.", "r²SCAN+rVV10 relaxation in a fixed cell (80 atoms, 10 k-points, spin-polarised, cell with vacuum, 10 steps): 18 min on 32 vCPUs (AMD EPYC).", "r²SCAN+rVV10 single point, 9 runs (spin-polarised): from 48 s (20 atoms, 484 k-points) to 24 min (80 atoms, 24 k-points, cell with vacuum) on 16 vCPUs (AMD EPYC), summing to 59 min.", "Together these used 32 vCPU-hours.", "These runs were for 6 cuts of its faces together."]}}